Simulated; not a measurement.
{"step": "CH3C(O)CHCHCHCH* → CH2C(O)CHCHCHCH* + H*", "face": "Rh(111)", "about": "Part of a network of reactions for the thermal atomic layer deposition of Rh on itself. The slab was cut from the crystal at rev-vdW-DF2's lattice (a = 3.811 Å), and is 6.6 Å thick, with its lowest 50% of atoms held. In rev-vdW-DF2's tests of this slab with Cl, CO and an adatom, a finer k-mesh than the energies' moved an energy of adsorption by up to 0.01 eV (0.6%), a wider cell (where the site was the same) by 0.04 eV (2.1%), and more held layers by 0.06 eV (3.0%), where the percentages are of those energies' mean size. The clean slab has no moment in rev-vdW-DF2, but r²SCAN+rVV10 has a magnetic state that is 3 meV an atom lower, which isn't used.", "method": "Plane-wave PAW DFT in our DFT code. rev-vdW-DF2 made the structures and vibrations, from starts that learned potentials proposed, and r²SCAN+rVV10, optB88-vdW and RPBE are single points on those structures. optB88-vdW is close kin to rev-vdW-DF2, so their agreement shows little, and RPBE has no dispersion, so it binds large fragments too weakly. A star marks what is adsorbed. Each fragment is alone in its cell on a clean face, where a film that grows is crowded and rough. Energies are electronic, with no zero-point energy unless they say so. The slab is Rh64, with its lowest 32 atoms held, in a cell of 1.01 nm² by 25 Å, with a dipole correction. Its k-mesh is 2×2 shifted for structures and 3×3 shifted for energies, which are extrapolated from a Gaussian smearing of 0.2 eV. Each energy had a search for lower electronic states. rev-vdW-DF2's also tested for a magnet, and the other methods have spin only where it found one. Wavenumbers are with the slab held still, so by the reduced mass the stretch of a bond to one of its atoms is too low, by up to about half where that atom is much the lighter. Reactants and products are each at their lowest found, and apart, from runs that aren't among those timed here. Atoms count as bonded within 1.22 times the sum of their covalent radii plus 0.1 Å, and hollows of different stacking aren't told apart.", "search": "The learned potential PET-MAD began 18 scans and 40 guesses with the bonds half made, and refined the lowest, which it also tried at 24 other places. Another learned potential climbed from 32 copies of the lowest tops. DFT tried 2 of the lowest paths, and a lower one may exist. Moves between sites and conformers are taken to be faster than the step. One calculator jumped between all these structures, which is the likely cause of any warning on its trajectory's energy.", "known_errors": ["Against 15 barriers of small molecules on Ru, Rh, Ir and NiAl, derived from measurements (three are those of functionals that match molecular beams, one of them RPBE), the mean absolute error was 0.41 eV (46% of the mean size) in rev-vdW-DF2, 0.50 (55%) in r²SCAN+rVV10, 0.35 (39%) in optB88-vdW and 0.16 (18%) in RPBE. On average rev-vdW-DF2 put the 7 from the gas 0.56 eV (77%) too low, the 5 splittings on the surface 0.29 eV (31%) too low and the 3 recombinations 0.28 eV (22%) too high. In rev-vdW-DF2, 29 differences between them of over 0.2 eV (0.87 on average) were 58% off, and 86% had the right sign. So rev-vdW-DF2 missed our pass mark (0.2 eV and 25%, with differences under 50% off and 85% right in sign). RPBE met it. Trends between faces are barely tested. No measured case had a halogen, a precursor or a large ligand, or was on Mo or a silicide.", "A random 162 steps were searched again on PET-MAD alone, about three times as hard and from another seed. In rev-vdW-DF2 its top was over 0.1 eV lower (about 14% of a typical barrier) in 24, and that much higher in 11. Only 10 of the lower ones were converged saddles that lead to the products, and those were at most 0.5 eV lower.", "As a test of the program alone, VASP made r²SCAN+rVV10 single points on the same structures for 1099 steps of smaller fragments without spin. Its barriers differed from our DFT code's by a mean 0.004 eV (0.6% of their mean size), and by at most 0.03."], "outcome": "The top is a saddle that was converged on DFT's forces, with a negative curvature along its mode. DFT relaxations from its two sides gave the structures before and after it. Those could stop at 0.05 eV/Å, so either may be a shelf and no true minimum.", "top_above_the_reactants_eV": {"rev-vdW-DF2": 0.49, "r²SCAN+rVV10": 0.45, "optB88-vdW": 0.6, "RPBE": 0.61, "range": "0.16 eV, 30% of their mean size (0.15 eV without RPBE)"}, "reaction_energy_eV": {"rev-vdW-DF2": -0.27, "r²SCAN+rVV10": -0.33, "optB88-vdW": -0.2, "RPBE": -0.13, "range": "0.20 eV, 86% of their mean size (0.13 eV without RPBE)", "signs": "agree"}, "rates": {"about": "By transition-state theory, at kT/h over the highest in free energy of the top and the two sides, with no tunnelling, diffusion or count of equivalent paths. Where two fragments meet, a constant is per site, and is to be multiplied by both coverages. The adsorbate's atoms vibrate harmonically on a rigid slab, with imaginary modes and those under 50 cm⁻¹ raised to that, which understates the entropy of what is loosely bound.", "°C": [200, 300, 400], "forward": {"rev-vdW-DF2_zero_point_change_to_the_top_eV": -0.16, "rev-vdW-DF2_prefactor_over_the_top_at_300_°C_per_s": "4.0e+12", "log10_rate_constant_per_s": {"rev-vdW-DF2": [9.0, 9.7, 10.2], "r²SCAN+rVV10": [9.4, 10.0, 10.5], "optB88-vdW": [7.9, 8.8, 9.4], "RPBE": [7.8, 8.6, 9.3], "range": [1.6, 1.4, 1.2], "range_without_RPBE": [1.5, 1.2, 1.1]}}, "backward": {"rev-vdW-DF2_zero_point_change_to_the_top_eV": -0.02, "rev-vdW-DF2_prefactor_over_the_top_at_300_°C_per_s": "1.3e+13", "log10_rate_constant_per_s": {"rev-vdW-DF2": [5.2, 6.6, 7.7], "r²SCAN+rVV10": [4.9, 6.4, 7.4], "optB88-vdW": [4.8, 6.3, 7.3], "RPBE": [5.4, 6.8, 7.8], "range": [0.6, 0.5, 0.5], "range_without_RPBE": [0.4, 0.3, 0.4]}}}, "in_rev-vdW-DF2": {"apart": {"CH3C(O)CHCHCHCH*": "C to 2 Rh; C to 1 Rh (×4); O to 2 Rh", "CH2C(O)CHCHCHCH*": "C to 2 Rh; C to 1 Rh (×5); O to 1 Rh", "H*": "H to 3 Rh"}, "along_the_path": {"before": {"eV_against_the_top_on_the_structures_mesh": -0.32, "parting_C10–H13_Å": 1.1, "bonded": "C to 2 Rh; C to 1 Rh (×4); O to 1 Rh"}, "top": {"eV_against_the_top_on_the_structures_mesh": 0.0, "parting_C10–H13_Å": 1.41, "bonded": "C to 3 Rh; C to 1 Rh (×5); H to 1 Rh; O to 1 Rh"}, "after": {"eV_against_the_top_on_the_structures_mesh": -0.45, "parting_C10–H13_Å": 2.29, "bonded": "C to 3 Rh; C to 1 Rh (×5); H to 3 Rh; O to 1 Rh"}}, "at_the_top": {"bonds_to_the_slab_Å": {"C1–Rh(s)": [2.0, 2.17, 2.49], "C3–Rh(s)": [2.17], "C5–Rh(s)": [2.22], "C7–Rh(s)": [2.12], "C9–Rh(s)": [2.28], "C10–Rh(s)": [2.28], "H13–Rh(s)": [1.73], "O14–Rh(s)": [2.07]}, "own_bonds_Å": {"C1–C3": 1.43, "C3–C5": 1.46, "C5–C7": 1.43, "C7–C9": 1.47, "C9–C10": 1.46, "C9–O14": 1.32}, "bader_charge_e": -0.6, "bader_charges_e": {"C1": -0.26, "C3": -0.06, "C5": -0.07, "C7": -0.08, "C9": 0.64, "C10": -0.1, "O14": -1.03}, "work_function_eV": {"clean": 5.43, "with_it": 4.49}, "d_band_centre_of_the_bonded_atoms_when_clean_eV": -1.77, "largest_move_of_a_slab_atom_Å": 0.21, "wavenumbers_cm-1": "699i 109 130 159 253 274 284 305 331 367 406 437 458 487 559 628 654 716 824 830 877 893 907 943 1037 1063 1068 1148 1161 1199 1276 1290 1361 1400 1418 1539 2809 2975 2997 2998 3030 3084", "structure_Å": "C1 0.00 0.00 1.61; H2 0.11 0.98 2.12; C3 -0.99 -0.87 2.16; H4 -1.73 -0.46 2.86; C5 -0.94 -2.33 2.08; H6 -1.87 -2.86 2.35; C7 0.25 -3.12 2.12; H8 1.20 -2.67 2.44; C9 0.14 -4.59 2.14; C10 1.30 -5.41 2.47; H11 2.14 -4.89 2.95; H12 1.04 -6.37 2.94; H13 2.01 -6.06 1.44; O14 -1.06 -5.14 2.08; Rh(s) -0.13 1.91 0.02; Rh(s) 1.25 -0.45 0.11; Rh(s) -1.51 -0.41 0.10; Rh(s) -0.14 -2.78 0.06; Rh(s) 1.22 -5.14 0.21; Rh(s) -1.52 -5.16 0.06"}}, "run_times": ["a search for a fragment's poses with the learned potential PET-MAD (78 atoms): 435 s on 16 vCPUs (AMD EPYC).", "a search for a step's saddles with the learned potential PET-MAD (78 atoms): 563 s on 16 vCPUs (AMD EPYC).", "rev-vdW-DF2 search for a saddle and its ends in our DFT code, with the learned potential PET-MAD choosing the steps (78 atoms): 723 s on 16 vCPUs (AMD EPYC).", "rev-vdW-DF2 relaxation of a slab in our DFT code (64 atoms): 27 s on 16 vCPUs (AMD EPYC).", "rev-vdW-DF2 single point on a slab in our DFT code, with a search for lower electronic states, 3 runs (64 to 78 atoms): 18 to 558 s each on 16 vCPUs (AMD EPYC).", "r²SCAN+rVV10 single point on a slab in our DFT code, with a search for lower electronic states, 2 runs (64 to 78 atoms): 101 to 173 s each on 16 vCPUs (AMD EPYC).", "optB88-vdW single point on a slab in our DFT code, with a search for lower electronic states, 2 runs (64 to 78 atoms): 40 to 52 s each on 16 vCPUs (AMD EPYC).", "RPBE single point on a slab in our DFT code, with a search for lower electronic states, 2 runs (64 to 78 atoms): 29 to 45 s each on 16 vCPUs (AMD EPYC).", "searches for saddles and their ends with a learned potential, and not DFT (78 atoms): 5 s on one shared H100.", "rev-vdW-DF2 force constants of an adsorbate by finite differences in our DFT code, 3 runs (78 atoms): 385 to 900 s each on 16 vCPUs (AMD EPYC)."]}